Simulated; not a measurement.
{"formula": "Ir2GeSi", "space_group": "P2_1/m", "property": "Mössbauer parameters", "of": {"nucleus": "193Ir"}, "method": {"name": "r²SCAN", "program": "dft", "known_error": "These runs use's own PAW data, which differ from the ground state's."}, "notes": ["Spin–orbit coupling is left out, which can move the gradients at and beside Ir. In our tests it moved some heavy elements' by next to nothing, and Bi's in Bi₂Se₃ by over half."], "structure": {"cell": {"a": 5.537, "b": 3.444, "c": 6.258, "beta": 89.93}, "sites": [["Ir", "2e", -0.0017, 0.25, 0.2184], ["Ir", "2e", 0.5032, 0.25, 0.3053], ["Ge", "2e", 0.6892, 0.25, 0.9265], ["Si", "2e", 0.1831, 0.25, 0.5706]], "relaxed_in": "r²SCAN", "starting_structure": "a calculated one from the Open Quantum Materials Database"}, "values": {"sites": {"Ir1": {"isomer_shift_mm_per_s": -0.23, "quadrupole_splitting_mm_per_s": 3.52, "Vzz_1e21_V_per_m2": 22.4, "asymmetry": 0.34, "Vzz_axis": "along b"}, "Ir2": {"isomer_shift_mm_per_s": -0.66, "quadrupole_splitting_mm_per_s": 3.67, "Vzz_1e21_V_per_m2": 22.8, "asymmetry": 0.52, "Vzz_axis": "along b"}}, "mean_isomer_shift_mm_per_s": -0.45}, "ground_state": {"method": "r²SCAN", "program": "dft", "energy_above_hull_meV_per_atom": 18, "magnetic_order": "none"}, "notes_on_the_results": {"notes": ["The parameters are for atoms at rest. Velocities are for the γ ray of 73 keV. The splitting has the sign of eQVzz, for the ground level's tabulated quadrupole moment Q of +751 mb (Stone, IAEA, INDC(NDS)-0833, 2021). A site's number counts its element's sites in the structure's order.", "By Löwdin's projections in the DFT code, Ir1's d orbitals hold 8.13 electrons, and dxy + dx²−y² − (dxz + dyz)/2 − dz² is −0.09, with z along the axis of Vzz; Ir2's d orbitals hold 8.09 electrons, and dxy + dx²−y² − (dxz + dyz)/2 − dz² is −0.07, with z along the axis of Vzz. These counts move charge from anions to cations, so they compare only between sites with like neighbours, and to about 0.03 electron. A positive imbalance makes Vzz more positive, but uneven p orbitals, which aren't counted, often outweigh it.", "The isomer shift is against Ir metal, from the density at the nucleus by a straight line that is fitted to the measured shifts of 7 sites. So few sites make the known error itself unsure, and five of them are complex ions, which we calculated in salts of our own choice.", "The remaining notes are on the crystal's structure and ground state.", "The crystal lies 18 meV per atom above another structure of this formula, one from Alexandria in space group P2_1/c."]}, "run_times": {"this_property": ["r²SCAN single point with electric field gradients (8 atoms, 3,276 k-points): 44 s on 16 vCPUs (Intel Xeon).", "r²SCAN single point with electric field gradients on a coarser k-mesh as a check (8 atoms, 1,456 k-points): 89 s on 4 vCPUs (Intel Xeon).", "r²SCAN single point (8 atoms, 672 k-points): 13 s on 16 vCPUs (AMD EPYC).", "Together these used 21 vCPU-minutes."]}}